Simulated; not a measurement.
{"formula": "Sr2PdBr", "space_group": "P2_1/m", "property": "band gap", "method": {"name": "HSE06, without phonons or spin–orbit coupling", "program": "dft", "known_error": "In our tests HSE06 closed several narrow gaps, of up to 0.3 eV, and an optical one of 0.75 eV. A zero can also be false where the real crystal has a lower symmetry."}, "notes": ["The calculation keeps the crystal's symmetry, so it could miss a gap that needs orbitals or charges to order, or atoms to pair."], "structure": {"cell": {"a": 6.247, "b": 4.433, "c": 8.903, "beta": 100.54}, "sites": [["Sr", "2e", 0.1798, 0.25, 0.1444], ["Sr", "2e", 0.298, 0.25, 0.7143], ["Pd", "2e", 0.6432, 0.25, 0.0437], ["Br", "2e", 0.7656, 0.25, 0.5681]], "relaxed_in": "r²SCAN+rVV10", "starting_structure": "a guess, made by putting other elements into another crystal's structure, and relaxing or resizing it with learned potentials"}, "values": {"band_gap_eV": 0.0}, "ground_state": {"method": "r²SCAN+rVV10", "program": "dft", "energy_above_hull_meV_per_atom": 18, "band_gap_eV": 0.0, "magnetic_order": "none"}, "run_times": {"this_property": ["HSE06 single point with band energies (8 atoms, 72 k-points, bands at 9 k-points): 74 s on 16 vCPUs (Intel Xeon).", "HSE06 single point (8 atoms, 72 k-points): 70 s on 16 vCPUs (Intel Xeon).", "Together these used 38 vCPU-minutes."]}}